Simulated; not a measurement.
{"formula": "LaNi2PtB", "space_group": "Imma", "property": "plasma frequency and Fermi velocity", "method": {"name": "r²SCAN", "program": "The DFT code and BoltzTraP2 26.3.1", "known_error": "In our tests on 28 metals, its plasma frequencies missed the measured ones by 13% in the median and were mostly too high, most of all in the magnets Fe and FeSn, at 1.7 and 2.6 times the measured."}, "notes": ["BoltzTraP2 interpolated the bands from 1619 irreducible k-points. The sums over the Fermi surface are at 300 K, without spin–orbit coupling. The plasma frequency is Drude's, unscreened. All electrons are taken to have one mean free path λ, which isn't calculated. Correlations that make electrons heavier are left out."], "structure": {"cell": {"a": 4.959, "b": 7.298, "c": 8.658}, "sites": [["La", "4e", 0, 0.25, 0.428], ["Ni", "8g", 0.25, 0.5779, 0.25], ["Pt", "4a", 0, 0, 0], ["B", "4e", 0, 0.25, 0.8566]], "relaxed_in": "r²SCAN", "starting_structure": "a calculated one, made by putting other elements into a structure from the Materials Project or the Crystallography Open Database and relaxing it with the learned potential PET-OMat"}, "values": {"plasma_frequency_eV": 2.05, "rms_fermi_velocity_1e5_m_per_s": 2.22, "resistivity_times_mean_free_path_1e-16_ohm_m2": 30.5, "lowest_plasma_frequency_eV": 1.86, "highest_plasma_frequency_eV": 2.3, "resistivity_times_mean_free_path_along_best_axis_1e-16_ohm_m2": 26.2, "resistivity_times_mean_free_path_along_worst_axis_1e-16_ohm_m2": 37.3}, "ground_state": {"method": "r²SCAN", "program": "dft", "energy_above_hull_meV_per_atom": 43, "magnetic_order": "none"}, "notes_on_the_results": {"notes": ["The plasma frequency is 2.30 eV along b, 1.98 along c and 1.86 along a, with a root mean square of 2.05. On their own k-mesh, these sums have 0.51 states per eV and atom at the Fermi level.", "The resistivity times λ is 26.2 × 10⁻¹⁶ Ω m² along b, 30.0 along c and 37.3 along a, with a harmonic mean of 30.5."]}, "run_times": {"this_property": ["r²SCAN single point with band energies, 8 runs (10 atoms, 288 k-points): from 10 s (bands at 102 k-points) to 31 s (bands at 809 k-points) on 16 vCPUs (AMD EPYC), summing to 2.9 min.", "BoltzTraP2, band interpolation and Boltzmann transport, 4 runs (10 atoms, 6 bands): from 3 s (102 irreducible k-points) to 15 s (1,619 irreducible k-points) on 4 vCPUs (AMD EPYC), summing to 28 s.", "Together these used 48 vCPU-minutes."]}}